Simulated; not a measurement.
{"property": "formation energy and charge levels of a defect in a 2D semiconductor or insulator", "host": "monolayer MoS₂ (2H)", "formula": "MoS2", "defect": "Si on a site of Mo beside a vacancy on a site of S", "symbol": "Si_Mo–v_S", "series": ["Atoms on a site of Mo, beside a vacancy on a site of S, in monolayer MoS₂, with what is put in changing", "Monolayers with Si on the site of a cation beside a vacancy on the site of an anion, with the host changing"], "method": "Plane-wave PAW DFT in our DFT code, on a free-standing monolayer that repeats only in its plane, with no symmetry and no vibrations. r²SCAN+rVV10 made 82 rough relaxations in a cell of 48 sites at one k-point, from different sites, remade bonds, random moves and net spins, and from the lowest neutral shapes among 120 relaxations in the learned potential PET-MAD and in another. r²SCAN+rVV10 relaxed the lowest few at each charge in the main cell of 108 sites at Γ, and HSE06, which has no dispersion here, relaxed the lowest few of those, and each charge's shape at the next. r²SCAN+rVV10 also tried HSE06's lowest. rev-vdW-DF2 relaxed only r²SCAN+rVV10's lowest, or failing that HSE06's. Each of these three functionals has its own lattice, which is held. Forces were brought under 0.025 eV/Å. The charges from −2 to +2 were tried. The screened hybrid is a single point on HSE06's structure. It is r²SCAN with a share of exact exchange that follows the sheet's calculated screening, from 6% at short range to 100% at long range. Spin–orbit coupling is only in the values that name it, which are single points with any moment along the normal. Each listed charge's lowest state in the main cell was tested by our DFT code's search for lower electronic states. A charged cell is corrected to a lone defect by our own form of the dielectric-slab correction (after Komsa and others, Phys. Rev. X 4, 031044), with r²SCAN+rVV10's static polarisabilities and the far atoms' potentials.", "lab_check_and_known_error": "This kind missed its lab check for levels, sites and ionisation energies, and passed it for the type of doping. The levels were measured by tunnelling in Mo and W dichalcogenides on substrates, while these sheets are free, and are themselves uncertain by 0.1 to 0.35 eV. With spin–orbit shifts added, HSE06's one-electron levels missed 21 measured depths by 0.30 eV on average (14% of the gap, against a mark of 10%), mostly by being shallower, and ordered 87% of clearly different pairs rightly. Its charge transition levels missed 12 by 0.29 eV (15%), the screened hybrid's by 0.27 (14%), and both ordered only 55% rightly. HSE06 had the measured type of doping in 24 of 26 cases, and the site, shape or spin in 10 of 14, some of them measured on thicker crystals, and two hosts' ionisation energies missed by 3% on average. Before doubtful measurements were set aside those were 25 of 29, 10 of 15 and, for three hosts, 6%. No formation energy was checked against a measurement. In r²SCAN+rVV10, and mostly in Mo and W dichalcogenides, a cell about twice as large moved formation energies and levels by 0.02 eV on average (under 1% of the mean energy or gap), though a shallow carrier's can move by 0.2. In that functional VASP repeated 49 formation energies to 0.02 eV on average (0.7% of their mean size), and 99 levels to under 0.01 eV (0.3% of the gap). In 59 cases from across this kind, a search with three times the starts found an HSE06 state that was over 0.1 eV lower (4% of a typical gap) at 10 of 195 charges, by up to 0.85 eV, though at none in a Mo or W dichalcogenide.", "definitions": "A defect counts as named while its guests stay near their sites and no other atom leaves its own by most of a bond. Other defects of the same atoms, such as swaps, weren't searched in full. Charge transition levels are thermodynamic, between the lowest shapes and spins found at each charge, and include the weakly screened energy of charging a sheet in vacuum. Of the band gaps, only the screened hybrid's and G₀W₀'s have that energy too, so a level just beyond another method's edge (a negative depth) can be inside a free sheet's gap. The screened hybrid's depths can be a few tenths of an eV too large, as its gap is mostly wider than G₀W₀'s and lacks spin–orbit coupling. A substrate or a dielectric would narrow the gap, and make donors and acceptors shallower. A carrier spreads over the cell if its mean weight on the outer half of the atoms is over 60% of that on all. A charge that is only such a carrier isn't counted, and a method that doesn't hold a charge has no value for its levels. A defect that is positive at mid-gap acts as a donor, and one that is negative as an acceptor, while a neutral one may still be a deep trap. There two charges are given where a level lies within 0.1 eV, and a neutral defect's spread carrier counts as given up. The screening length is 2π times the in-plane polarisability. One-electron levels are Kohn–Sham eigenvalues above that method's valence band, aligned by the far atoms with no charge correction. They're among the ten bands on either side of the last filled one, less those that spread over the cell. Without spin or spin–orbit coupling each holds two electrons. HSE06's solid reservoirs have r²SCAN+rVV10's cells, which are scaled to its own minimum unless they hold layers, chains or molecules. In a limit that is rich in one of the host's elements, the monolayer sets the other's, and no further compound is considered. A method in which the monolayer is unstable against its elements has no such limits. Heights count from the bent sheet, and nearest atoms are in Å from the defect's middle, with z along the normal. Moments are Hirshfeld's. A small v is a vacancy.", "notes": ["Si_Mo–v_S(-2) has another spin within 0.05 eV in HSE06, so its spin is undecided.", "Si_Mo–v_S(-2) has opposed moments in HSE06, which favours them, so it may be a broken-symmetry stand-in for the true spin state. Its largest moment is 0.9 μB there, and 0.7 in r²SCAN+rVV10.", "In HSE06 the level to the charge +2 lies well inside the valence band, and isn't listed."], "host_values": {"lattice_constants_Å": {"HSE06": [3.15], "r²SCAN+rVV10": [3.172], "rev-vdW-DF2": [3.17]}, "bonds_in_HSE06_Å": {"Mo–S": [2.39]}, "band_gap_eV": {"HSE06": 2.22, "screened hybrid": 2.75, "r²SCAN+rVV10": 1.77, "rev-vdW-DF2": 1.73, "r²SCAN+rVV10 with spin–orbit coupling": 1.73, "G₀W₀ from r²SCAN, on HSE06's structure": 2.49}, "valence_band_from_the_vacuum_eV": {"HSE06": -6.38, "screened hybrid": -6.66, "r²SCAN+rVV10": -6.16, "rev-vdW-DF2": -6.16, "r²SCAN+rVV10 with spin–orbit coupling": -6.12}, "static_screening_length_in_r²SCAN+rVV10_Å": 42.2, "formation_energy_eV_per_formula_unit": {"HSE06": -2.92, "r²SCAN+rVV10": -2.78, "rev-vdW-DF2": -2.68}}, "formation_energy_when_neutral_eV": {"from diamond-structure Si, bcc Mo and α-S": {"HSE06": 5.3, "r²SCAN+rVV10": 5.21, "rev-vdW-DF2": 5.26}, "on the two limits": "They are lower bounds, since a guest's own compounds with the host's elements may form first, which can raise them by several eV.", "Mo-rich, with Si from diamond-structure Si": {"HSE06": 3.84, "r²SCAN+rVV10": 3.82, "rev-vdW-DF2": 3.92}, "S-rich, with Si from diamond-structure Si": {"HSE06": 2.38, "r²SCAN+rVV10": 2.43, "rev-vdW-DF2": 2.58}}, "energy_to_part_it_into_its_two_neutral_defects_eV": {"HSE06": 2.03, "r²SCAN+rVV10": 1.94, "rev-vdW-DF2": 1.78}, "charge_with_the_Fermi_level_at_mid_gap": {"HSE06": "0", "screened hybrid": "0", "r²SCAN+rVV10": "0", "rev-vdW-DF2": "0"}, "charges_stable_within_the_gap": {"HSE06": [1, 0, -1], "screened hybrid": [1, 0, -1]}, "charge_transition_levels": [{"transition": "(+1/0)", "from_the_vacuum_eV": {"HSE06": -6.13, "screened hybrid": -6.09, "r²SCAN+rVV10": -6.06, "rev-vdW-DF2": -6.12, "r²SCAN+rVV10 with spin–orbit coupling": -6.05}, "above_the_valence_band_eV": {"HSE06": 0.24, "screened hybrid": 0.57, "r²SCAN+rVV10": 0.1, "rev-vdW-DF2": 0.04, "r²SCAN+rVV10 with spin–orbit coupling": 0.07}, "below_the_conduction_band_eV": {"HSE06": 1.98, "screened hybrid": 2.19, "r²SCAN+rVV10": 1.67, "rev-vdW-DF2": 1.69, "r²SCAN+rVV10 with spin–orbit coupling": 1.66}}, {"transition": "(0/-1)", "from_the_vacuum_eV": {"HSE06": -4.83, "screened hybrid": -4.84, "r²SCAN+rVV10": -4.88, "rev-vdW-DF2": -4.86, "r²SCAN+rVV10 with spin–orbit coupling": -4.88}, "above_the_valence_band_eV": {"HSE06": 1.54, "screened hybrid": 1.82, "r²SCAN+rVV10": 1.28, "rev-vdW-DF2": 1.3, "r²SCAN+rVV10 with spin–orbit coupling": 1.24}, "below_the_conduction_band_eV": {"HSE06": 0.68, "screened hybrid": 0.94, "r²SCAN+rVV10": 0.49, "rev-vdW-DF2": 0.43, "r²SCAN+rVV10 with spin–orbit coupling": 0.49}}, {"transition": "(-1/-2)", "from_the_vacuum_eV": {"HSE06": -3.93, "screened hybrid": -3.89, "r²SCAN+rVV10": -3.81, "rev-vdW-DF2": -3.96, "r²SCAN+rVV10 with spin–orbit coupling": -3.81}, "above_the_valence_band_eV": {"HSE06": 2.45, "screened hybrid": 2.77, "r²SCAN+rVV10": 2.35, "rev-vdW-DF2": 2.2, "r²SCAN+rVV10 with spin–orbit coupling": 2.31}, "below_the_conduction_band_eV": {"HSE06": -0.23, "screened hybrid": -0.01, "r²SCAN+rVV10": -0.58, "rev-vdW-DF2": -0.47, "r²SCAN+rVV10 with spin–orbit coupling": -0.58}}], "agreement_of_the_methods": "HSE06, r²SCAN+rVV10 and rev-vdW-DF2 agree on the sign of the formation energy from the elements, and span 0.09 eV, or 2% of the largest. HSE06, screened hybrid, r²SCAN+rVV10 and rev-vdW-DF2 agree on its charge at mid-gap. From the vacuum, the 4 functionals' (+1/0) levels span 0.07 eV, or 3% of HSE06's gap. From the vacuum, the 4 functionals' (0/-1) levels span 0.05 eV, or 2% of HSE06's gap. From the vacuum, the 4 functionals' (-1/-2) levels span 0.15 eV, or 7% of HSE06's gap.", "states": [{"charge": 1, "method": "HSE06", "net_spin_μB": 1, "structure": "One S lies 1.24 Å inwards and 0.38 Å sideways from a site of S, with 1 Si at 2.19 Å and 2 Mo at 2.22 Å. One Si lies 0.09 Å along the normal and 0.75 Å sideways from a site of Mo, with 5 S at 2.19 and 2.23 (×4) Å and 2 Mo at 2.61 Å. A site of S is empty, and around it Mo–Mo is 3.35 Å, against 3.15 Å in the perfect sheet.", "largest_moments_μB": ["Mo 0.36", "Mo 0.36", "Mo 0.06", "Mo 0.06"], "Bader_charges_e": ["S -1.01", "Si +2.28"], "one_electron_levels_in_the_gap_eV": {"HSE06": ["0.09: up, filled, 70% on Mo, 30% on S", "1.41: up, empty, 66% on Mo, 33% on S", "1.84: up, empty, 52% on Mo, 45% on S", "1.94: up, empty, 78% on Mo, 21% on S", "2.12: up, empty, 61% on Mo, 37% on S", "0.04: down, filled, 63% on Mo, 35% on S", "0.93: down, empty, 68% on Mo, 31% on S", "1.57: down, empty, 67% on Mo, 32% on S", "1.97: down, empty, 55% on Mo, 43% on S"], "r²SCAN+rVV10 with spin–orbit coupling": ["0.11: filled", "0.53: empty", "0.83: empty", "0.97: empty", "1.23: empty", "1.37: empty", "1.48: empty", "1.62: empty"]}, "charge_correction_eV": 0.77, "nearest_atoms": ["S 0.00 0.35 -0.33", "Si 0.00 -1.83 -0.12", "S 1.63 -2.02 -1.61", "S -1.63 -2.02 -1.62", "Mo -1.67 1.77 0.02", "Mo 1.67 1.77 0.02", "S 1.56 -1.97 1.46", "S -1.56 -1.97 1.46", "Mo -1.58 -3.91 -0.04", "Mo 1.58 -3.91 -0.04", "S 3.16 0.74 1.55", "S -3.16 0.73 1.54", "S 3.17 0.77 -1.55", "S -3.17 0.77 -1.55", "S -1.61 3.49 -1.56", "S 1.61 3.49 -1.56", "S -1.59 3.51 1.59", "S 1.59 3.51 1.59", "Mo 3.20 -1.07 -0.03", "Mo -3.20 -1.07 -0.04", "S 0.00 -4.81 -1.60", "S 0.00 -4.78 1.53"], "next_states_found": [{"higher_by_eV": {"HSE06": 0.41}, "net_spin_μB": 3, "structure": "One S lies 1.55 Å inwards and 0.29 Å sideways from a site of S, with 1 Si at 2.21 Å and 2 Mo at 2.23 Å. One Si lies 0.69 Å sideways from a site of Mo, with 5 S at 2.22 (×3) and 2.23 (×2) Å and 2 Mo at 2.64 Å. A site of S is empty, and around it Mo–Mo is 3.53 Å, against 3.15 Å in the perfect sheet."}]}, {"charge": 0, "method": "HSE06", "net_spin_μB": 0, "structure": "One Si lies 0.19 Å along the normal and 0.67 Å sideways from a site of Mo, with 5 S at 2.22 Å and 2 Mo at 2.66 Å. A site of S is empty, and around it Mo–Mo is 3.42 Å, against 3.15 Å in the perfect sheet. The two sites are 2.39 Å apart.", "Bader_charges_e": ["Si +2.34"], "one_electron_levels_in_the_gap_eV": {"HSE06": ["0.33: filled, 68% on Mo, 31% on S", "1.78 (×2): empty, 62% on Mo, 36% on S"], "r²SCAN+rVV10 with spin–orbit coupling": ["0.02 (×2): filled", "0.34 (×2): filled", "1.14 (×2): empty", "1.28 (×2): empty"]}, "nearest_atoms": ["Si 0.00 -1.24 -0.20", "S 0.00 0.93 -0.65", "S 1.64 -1.51 -1.65", "S -1.64 -1.51 -1.65", "S 1.53 -1.41 1.40", "S -1.53 -1.41 1.40", "Mo 1.71 2.22 0.01", "Mo -1.71 2.22 0.01", "Mo 1.59 -3.37 -0.06", "Mo -1.59 -3.37 -0.06", "S -1.60 3.97 1.58", "S 1.59 3.97 1.58", "S 3.20 1.23 1.54", "S -3.20 1.23 1.54", "Mo 3.22 -0.53 -0.06", "Mo -3.22 -0.53 -0.06", "S 0.00 -4.28 -1.60", "S 0.00 -4.23 1.50"], "next_states_found": [{"higher_by_eV": {"HSE06": 0.3}, "net_spin_μB": 2, "structure": "One S lies 1.55 Å inwards and 0.32 Å sideways from a site of S, with 1 Si at 2.19 Å and 2 Mo at 2.20 and 2.24 Å. One Si lies 0.68 Å sideways from a site of Mo, with 5 S at 2.19, 2.21 (×2) and 2.23 (×2) Å and 2 Mo at 2.65 Å. A site of S is empty, and around it Mo–Mo is 3.52 Å, against 3.15 Å in the perfect sheet."}]}, {"charge": -1, "method": "HSE06", "net_spin_μB": 1, "structure": "One S lies 1.54 Å inwards and 0.29 Å sideways from a site of S, with 1 Si at 2.19 Å and 2 Mo at 2.21 Å. One Si lies 0.66 Å sideways from a site of Mo, with 5 S at 2.19 and 2.21 (×4) Å and 2 Mo at 2.66 Å. A site of S is empty, and around it Mo–Mo is 3.61 Å, against 3.15 Å in the perfect sheet.", "largest_moments_μB": ["Mo 0.57", "Mo 0.56", "Mo -0.12", "Mo -0.12", "Mo -0.05"], "Bader_charges_e": ["S -1.01", "Si +2.35"], "one_electron_levels_in_the_gap_eV": {"HSE06": ["0.07: up, filled, 62% on Mo, 35% on S", "0.19: up, filled, 65% on Mo, 33% on S", "0.48: up, filled, 68% on Mo, 31% on S", "0.69: up, filled, 63% on Mo, 37% on S", "0.14: down, filled, 64% on Mo, 34% on S", "0.23: down, filled, 64% on Mo, 34% on S", "0.65: down, filled, 68% on Mo, 31% on S", "2.16: down, empty, 68% on Mo, 32% on S"], "r²SCAN+rVV10 with spin–orbit coupling": ["0.12 (×2): filled", "0.16: filled", "0.19: filled", "0.50: filled", "0.63: filled", "0.69: filled", "1.52: empty"]}, "charge_correction_eV": 0.73, "nearest_atoms": ["S 0.00 0.40 0.02", "Si 0.00 -1.78 0.01", "Mo 1.81 1.68 0.00", "Mo -1.81 1.68 0.01", "S 1.59 -2.00 1.53", "S 1.59 -1.99 -1.52", "S -1.59 -2.00 1.53", "S -1.59 -1.99 -1.52", "Mo 1.60 -3.91 0.00", "Mo -1.60 -3.91 0.00", "S -1.61 3.43 -1.57", "S 1.61 3.43 -1.57", "S 1.61 3.43 1.58", "S -1.61 3.43 1.58", "S 3.23 0.69 -1.58", "S -3.23 0.69 -1.58", "Mo 3.24 -1.08 0.00", "Mo -3.24 -1.08 0.00", "S 3.24 0.69 1.59", "S -3.24 0.69 1.59", "S 0.00 -4.79 1.55", "S 0.00 -4.79 -1.55"], "next_states_found": [{"higher_by_eV": {"HSE06": 0.01}, "net_spin_μB": 1, "structure": "One Si lies 0.24 Å along the normal and 0.51 Å sideways from a site of Mo, with 5 S at 2.21 (×3) and 2.24 (×2) Å and 2 Mo at 2.77 Å. A site of S is empty, and around it Mo–Mo is 3.31 Å, against 3.15 Å in the perfect sheet. The two sites are 2.39 Å apart."}]}, {"charge": -2, "method": "HSE06", "net_spin_μB": 0, "structure": "One Si lies 0.25 Å along the normal and 0.44 Å sideways from a site of Mo, with 5 S at 2.21 (×3) and 2.23 (×2) Å and 2 Mo at 2.83 Å. A site of S is empty, and around it Mo–Mo is 3.40 Å, against 3.15 Å in the perfect sheet. The two sites are 2.39 Å apart.", "largest_moments_μB": ["Mo 0.86", "Mo -0.86", "Mo 0.16", "Mo -0.16"], "Bader_charges_e": ["Si +2.46"], "one_electron_levels_in_the_gap_eV": {"HSE06": ["0.06: up, filled, 61% on Mo, 37% on S", "0.25: up, filled, 63% on Mo, 34% on S", "0.39: up, filled, 69% on Mo, 29% on S", "0.71: up, filled, 67% on Mo, 32% on S", "0.94: up, filled, 62% on Mo, 36% on S", "0.06: down, filled, 61% on Mo, 37% on S", "0.25: down, filled, 63% on Mo, 33% on S", "0.39: down, filled, 69% on Mo, 29% on S", "0.71: down, filled, 67% on Mo, 31% on S", "0.94: down, filled, 62% on Mo, 36% on S"], "r²SCAN+rVV10 with spin–orbit coupling": ["0.07 (×2): filled", "0.20 (×2): filled", "0.40 (×2): filled", "0.70 (×2): filled", "1.05 (×2): filled"]}, "charge_correction_eV": 3.01, "nearest_atoms": ["Si 0.00 -1.13 -0.31", "S 0.00 0.91 -1.16", "S -1.49 -1.46 1.31", "S 1.49 -1.46 1.31", "S 1.65 -1.64 -1.69", "S -1.65 -1.64 -1.69", "Mo -1.70 2.10 -0.05", "Mo 1.70 2.10 -0.05", "Mo 1.59 -3.46 -0.08", "Mo -1.59 -3.46 -0.08", "S -1.57 3.84 1.55", "S 1.57 3.84 1.55", "S -3.16 1.11 1.51", "S 3.16 1.11 1.50", "Mo 3.23 -0.65 -0.10", "Mo -3.23 -0.65 -0.10", "S 0.00 -4.37 -1.60", "S 0.00 -4.30 1.49"], "next_states_found": [{"higher_by_eV": {"HSE06": 0.01}, "net_spin_μB": 2, "structure": "One Si lies 0.23 Å along the normal and 0.46 Å sideways from a site of Mo, with 5 S at 2.21 (×4) and 2.23 Å and 2 Mo at 2.82 Å. A site of S is empty, and around it Mo–Mo is 3.47 Å, against 3.15 Å in the perfect sheet. The two sites are 2.39 Å apart."}, {"higher_by_eV": {"HSE06": 0.25}, "net_spin_μB": 0, "structure": "One Si lies 0.28 Å along the normal and 0.45 Å sideways from a site of Mo, with 5 S at 2.21 (×2) and 2.23 (×3) Å and 2 Mo at 2.83 Å. A site of S is empty, and around it Mo–Mo is 3.15 Å, against 3.15 Å in the perfect sheet. The two sites are 2.39 Å apart."}]}], "lowest_neutral_shapes_of_the_search": [{"method": "r²SCAN+rVV10, roughly, in the small cell", "above_the_lowest_eV": 0.0, "net_spin_μB": 0, "structure": "One S lies 1.04 Å inwards and 0.33 Å sideways from a site of S, with 1 Si at 2.22 Å and 2 Mo at 2.24 Å. One Si lies 0.12 Å along the normal and 0.69 Å sideways from a site of Mo, with 5 S at 2.23 (×4) and 2.24 Å and 2 Mo at 2.65 Å. A site of S is empty, and around it Mo–Mo is 3.44 Å, against 3.17 Å in the perfect sheet."}, {"method": "r²SCAN+rVV10, roughly, in the small cell", "above_the_lowest_eV": 0.15, "net_spin_μB": 2, "structure": "One S lies 1.55 Å inwards and 0.31 Å sideways from a site of S, with 1 Si at 2.20 Å and 2 Mo at 2.23 Å. One Si lies 0.68 Å sideways from a site of Mo, with 5 S at 2.20, 2.22 (×2) and 2.24 (×2) Å and 2 Mo at 2.65 Å. A site of S is empty, and around it Mo–Mo is 3.54 Å, against 3.17 Å in the perfect sheet."}, {"method": "r²SCAN+rVV10, roughly, in the small cell", "above_the_lowest_eV": 1.45, "net_spin_μB": 0, "structure": "One Si lies 0.22 Å along the normal and 0.56 Å sideways from a site of Mo, with 4 S at 2.19, 2.25 and 2.31 (×2) Å and 2 Mo at 2.69 and 2.76 Å. From it, that site's other neighbours are 1 S at 3.29 Å. A site of S is empty, and around it Mo–Mo is 3.18 Å, against 3.17 Å in the perfect sheet. The two sites are 2.40 Å apart."}, {"method": "r²SCAN+rVV10, roughly, in the small cell", "above_the_lowest_eV": 2.34, "net_spin_μB": 0, "structure": "One S lies 1.12 Å inwards and 0.40 Å sideways from a site of S, with 1 S at 2.06 Å, 1 Si at 2.24 Å and 2 Mo at 2.30 Å. One Si lies 0.24 Å along the normal and 0.81 Å sideways from a site of Mo, with 4 S at 2.19, 2.21, 2.24 and 2.28 Å and 3 Mo at 2.49, 2.62 and 3.17 Å. From it, that site's other neighbours are 1 S at 3.27 Å. A site of S is empty, and around it Mo–Mo is 3.16 Å, against 3.17 Å in the perfect sheet."}], "run_times": ["r²SCAN+rVV10 single point in our DFT code (48 atoms): 16 s on 4 vCPUs (AMD EPYC).", "r²SCAN+rVV10 rough relaxations of the search, up to eight in turn, in our DFT code, 20 runs (47 atoms): 35 to 724 s each on 4 vCPUs (AMD EPYC 9755).", "relaxations with a learned potential, and not DFT (47 atoms): 7 s on one shared H100.", "relaxations with the learned potential PET-MAD, and not DFT (47 atoms): 123 s on 16 vCPUs (AMD EPYC).", "r²SCAN+rVV10 single point in our DFT code, 7 runs (107 to 108 atoms): 25 to 114 s each on 16 vCPUs (AMD EPYC, AMD EPYC 9755, Intel Xeon 6975P-C).", "r²SCAN+rVV10 relaxation in our DFT code, 13 runs (107 atoms): 66 to 182 s each on 16 vCPUs (AMD EPYC 9755, Intel Xeon 6975P-C).", "HSE06 single point in our DFT code (108 atoms): 13 s on one H200.", "HSE06 relaxation in our DFT code, 20 runs (107 atoms): 11 to 29 s each on one H100.", "HSE06 search for a lower electronic state in our DFT code, 6 runs (107 atoms): 32 to 73 s each on one H100.", "r²SCAN+rVV10 search for a lower electronic state in our DFT code, 7 runs (107 atoms): 297 to 888 s each on 16 vCPUs (AMD EPYC 9755, Intel Xeon 6975P-C).", "screened hybrid single point in our DFT code (108 atoms): 22 s on one H200.", "screened hybrid single point with a search for a lower electronic state in our DFT code, 5 runs (107 atoms): 37 to 84 s each on one H100.", "rev-vdW-DF2 single point in our DFT code (108 atoms): 21 s on 16 vCPUs (AMD EPYC).", "rev-vdW-DF2 relaxation with a search for a lower electronic state in our DFT code, 5 runs (107 atoms): 76 to 318 s each on 16 vCPUs (AMD EPYC 9755, Intel Xeon 6975P-C).", "r²SCAN+rVV10 spin–orbit single point in our DFT code (108 atoms): 10 s on one H200.", "r²SCAN+rVV10 spin–orbit single point with a search for a lower electronic state in our DFT code, 5 runs (107 atoms): 17 to 36 s each on one H100."]}